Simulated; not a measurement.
{"formula": "ZrPd", "space_group": "Pm-3m", "property": "surface energy and work function", "of": {"face": "(1 1 1)", "termination": "half a plane of Zr, with Pd at 0.96 Å beneath it as cut"}, "method": {"name": "r²SCAN on a slab", "program": "dft", "known_error": "In our r²SCAN tests, work functions were 0.2 eV too low on average and up to 0.7 (37 faces of 16 crystals), and five elements' mean surface energies within 21% of measurement; compounds' are untested."}, "notes": ["The surface stress is rough: in our test on one face of a metal, it went from 0.8 to 1.9 N/m with the mesh and the thickness.", "The cut leaves half of one plane on each side, and a face that ends in a whole plane can have very different values.", "The cut breaks 31.1 Zr–Pd (2.89 Å), 15.5 Pd–Pd (3.34 Å) and 15.5 Zr–Zr (3.34 Å) bonds per nm², for the two new faces together.", "The slab is bare and stoichiometric. A learned potential (PET-OMat) chose its cut and starting positions, from which r²SCAN relaxed it, with its middle held. A reconstruction may have been missed, and no other thickness was tried.", "The remaining notes are on the crystal's structure and ground state.", "A real form can lie above another if it is made at high pressure or temperature. DFT can also misrank two forms, as r²SCAN puts rutile above anatase, and hcp Co above bcc."], "values": {"surface_energy_J_per_m2": 1.66, "work_function_eV": 3.21, "tensile_surface_stress_averaged_over_directions_N_per_m": 1.1, "outer_atoms_move_out_from_slab_middle_A": {"Zr": -0.21}}, "structure": {"cell": {"a": 3.338}, "sites": [["Zr", "1a", 0, 0, 0], ["Pd", "1b", 0.5, 0.5, 0.5]], "relaxed_in": "r²SCAN", "starting_structure": "a calculated one from the Materials Project", "slab": {"atoms": 32, "thickness_A": 15.4, "surface_cell": {"a": 4.72, "b": 8.18, "gamma": 90.0}}}, "ground_state": {"method": "r²SCAN", "program": "dft", "energy_above_hull_meV_per_atom": 103, "magnetic_order": "none"}, "notes_on_the_results": {"notes": ["Another cut of this face gives 1.6 J/m², as the mean of its two sides.", "The remaining notes are on the crystal's structure and ground state.", "The crystal lies 103 meV per atom above another structure of this formula, one from the Materials Project in space group Cmcm."]}, "run_times": {"this_property": ["The learned potential PET-OMat, first guess at the structure, which DFT may not use (2 atoms): 11 s on 4 vCPUs (AMD EPYC).", "The learned potential PET-OMat, screening and relaxations of candidate slabs, 3 runs (at most 112 atoms): from 24 s (1 face) to 88 s (7 faces) on 16 vCPUs (AMD EPYC), summing to 2.4 min.", "r²SCAN relaxation in a fixed cell, 2 runs (cell with vacuum): 60 s (14 atoms, 88 k-points, 5 steps) and 94 s (16 atoms, 64 k-points, 6 steps) on 4 vCPUs (Intel Xeon).", "r²SCAN single point, 4 runs: from 12 s (2 atoms, 4,896 k-points) to 69 s (14 atoms, 204 k-points, cell with vacuum) on 4 vCPUs, summing to 2.4 min.", "r²SCAN relaxation in a fixed cell, 3 runs (cell with vacuum): from 14 s (10 atoms, 121 k-points, 6 steps) to 46 s (32 atoms, 40 k-points, 5 steps) on 16 vCPUs (AMD EPYC), summing to 80 s.", "r²SCAN single point, 4 runs: from 11 s (2 atoms, 5,780 k-points) to 52 s (4 atoms, 2,856 k-points) on 4 vCPUs (AMD EPYC), summing to 1.8 min.", "r²SCAN single point, 2 runs (cell with vacuum): 19 s (20 atoms, 144 k-points) and 51 s (32 atoms, 84 k-points) on 16 vCPUs (AMD EPYC).", "Together these used 1.8 vCPU-hours.", "These runs were for 5 cuts of its faces together."]}}